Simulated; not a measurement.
{"formula": "CsZn2(BO3)Cl2", "space_group": "R32", "property": "Bader charges", "method": {"name": "r²SCAN, with Bader's analysis of the density", "program": "our DFT code", "known_error": "In our tests on over 100 crystals, our DFT code's and VASP's mean charges of an element differed by 0.01 e in the median, and by about 0.3 e at most, in perchlorates, where our DFT code's match a calculation with all the electrons."}, "notes": ["A Bader charge is not an oxidation state: in a salt it's usually smaller, and in an alloy it also counts how the atoms share the space.", "Our own script averages the atoms' charges, and gives any maximum of the density on a bond between two like atoms of a non-metal or metalloid to those atoms.", "The remaining notes are on the crystal's structure and ground state.", "The gap in r²SCAN is typically 20 to 30% too narrow, by our tests."], "structure": {"cell": {"a": 4.992, "c": 28.923}, "sites": [["Cs", "3a", 0, 0, 0], ["Zn", "6c", 0, 0, 0.1905], ["B", "3b", 0, 0, 0.5], ["O", "9e", 0.2755, 0, 0.5], ["Cl", "6c", 0, 0, 0.2687]], "relaxed_in": "r²SCAN", "starting_structure": "a calculated one from the Open Quantum Materials Database"}, "values": {"mean_charges_e": {"Cs": 0.88, "Zn": 1.33, "B": 2.42, "O": -1.49, "Cl": -0.74}, "mean_basin_volumes_Å3": {"Cs": 39.3, "Zn": 11.5, "B": 1.7, "O": 16.8, "Cl": 37.0}}, "ground_state": {"method": "r²SCAN", "program": "our DFT code", "energy_above_hull_meV_per_atom": 11, "magnetic_order": "none"}, "notes_on_the_results": {"notes": ["The basins leave out 10% of the cell, where the density is under 0.001 electrons per bohr³."]}, "run_times": {"this_property": ["Our DFT code, r²SCAN single point with Bader charges (9 atoms, 242 k-points): 18 s on 4 vCPUs (AMD EPYC)."]}}